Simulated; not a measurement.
{"material": "amorphous Nb₀.₆Ta₀.₄O₁.₈₂N₀.₄₅ on InAs", "family": "amorphous insulators on silicon, germanium and other cubic channels", "design": {"channel": "InAs", "host": "Nb", "guest": "Ta", "share": 0.4, "nitrogen": 0.2}, "what": "one periodic stack of amorphous Nb₀.₆Ta₀.₄O₁.₈₂N₀.₄₅ and InAs(001), with two interfaces", "formula": "In48Nb27Ta18As40N23O90", "method": "A stack is periodic, with two abrupt interfaces on InAs(001), and has no native oxide, interlayer, hydrogen or fixed charge. Both of the channel's faces end in In. The insulator has just enough extra anions to take the electrons of the faces' cut bonds. The insulator was melted and quenched between the faces by the learned potential PET-MAD, with every mass set to 25 u, under restraints that keep the channel whole, its back bonds free of anions, the anions apart and the film unpolarised. Then r²SCAN relaxed it for up to about eight steps at one k-point, with the channel's inner planes held, and lined up the two sides by the potentials at their atoms. The insulator's edges are medians over 6 cells of the glass alone, which PET-MAD quenched and r²SCAN relaxed. They are from PBE0 with 1/ε∞ of exact exchange, in one snapshot of PET-MAD's zero-point and 300 K vibrations. The channel's edges are HSE06's at r²SCAN's lattice, with the valence edge raised as spin–orbit coupling raises r²SCAN's. The code is our DFT code, but for the channel's lattice and spin–orbit shift and the glass's ε∞, which are VASP's.", "check_against_measurements": {"summary": "This method failed its check, against internal photoemission from one group on 12 channels and photoemission from seven groups on silicon. Between channels, a change in the insulator's conduction edge over the channel's valence edge was 0.68 eV off (root mean square), where 0.5 was allowed and predicting no change gives 0.70. A change of insulator was 0.69 eV off for electrons, against 0.64, and 0.87 for holes, against 0.92. Without silica, both were about twice as far off as predicting no change. Against internal photoemission, the conduction edges of insulators other than silica lay 0.5 eV too low on silicon, on average, and 0.5 eV too high on germanium. Barriers for holes were 0.7 eV too high on average, and Al₂O₃'s and HfO₂'s on silicon 0.9 to 2.3 eV too high. Nine of the alloy channels weren't compared, SiGe among them. The channel's gap, which the barrier for electrons subtracts, is unchecked, as are the density, the permittivity and the bonds.", "properties": {}}, "caveats": ["The potential feels no long-range field, and it sets where the ions near the interface end up, and so the interface's dipole. Melting eight pairs again in r²SCAN moved their mean barriers by up to 0.7 eV, and the standard errors leave that out.", "A stack has a gap if r²SCAN gives it over 0.3 eV at its one k-point. The others are averaged in, and the mean is unsound if they are the majority.", "By our own rule, a cell is partly crystallised if its cations' strongest Bragg peak is over half a perfect crystal's. Glassy ones have 0.15 to 0.4 of it, and some lie between.", "The hybrid's gaps of these glasses can miss those of real films by about 2 eV either way. Silica's is 9.9 eV against a measured 8.9 (Afanas'ev and Stesmans, 2000)."], "this_stack": {"electron_barrier_ev": 1.858, "hole_barrier_ev": 1.976, "r2scan_gap_at_one_k_point_ev": 1.163}, "mean_of_all_stacks": {"electron_barrier_ev": 1.779, "hole_barrier_ev": 2.054, "percent_with_a_gap": 90.0}, "partly_crystallised": false, "strongest_bragg_peak_of_the_cations": 0.204, "mean_atom_of_the_channel_faces": {"bonds_to_insulator_anions": 2.312, "bonds_to_insulator_cations": 0.25, "bonds_along_the_face": 0.0, "share_with_under_four_bonds": 0.0}, "largest_force_left_ev_angstrom": 0.388, "quench_ps": 13.8, "structure_from_learned_potential": {"lattice_angstrom": [[12.219, 0.0, 0.0], [0.0, 12.219, 0.0], [0.0, 0.0, 36.002]], "sites_fractional": [["In", 0.0203, 0.0226, 0.4284], ["In", 0.2371, 0.2455, 0.4262], ["In", 0.0079, 0.5771, 0.436], ["In", 0.2334, 0.7443, 0.4175], ["In", 0.5086, 0.0246, 0.412], ["In", 0.7205, 0.2378, 0.4236], ["In", 0.511, 0.5405, 0.4197], ["In", 0.745, 0.7657, 0.4286], ["As", 0.1154, 0.3896, 0.3899], ["As", 0.3666, 0.1394, 0.3772], ["As", 0.1078, 0.8784, 0.3805], ["As", 0.3746, 0.6409, 0.3756], ["As", 0.6173, 0.3822, 0.3826], ["As", 0.8794, 0.1353, 0.3866], ["As", 0.6322, 0.8813, 0.3785], ["As", 0.8679, 0.6319, 0.3831], ["In", 0.0081, 0.2597, 0.3417], ["In", 0.2458, 0.9974, 0.3391], ["In", 0.9927, 0.7453, 0.3382], ["In", 0.2476, 0.4956, 0.3413], ["In", 0.5029, 0.2561, 0.3374], ["In", 0.7599, 0.0078, 0.3394], ["In", 0.5077, 0.7589, 0.3367], ["In", 0.7524, 0.4987, 0.3402], ["As", 0.125, 0.125, 0.297], ["As", 0.375, 0.375, 0.297], ["As", 0.125, 0.625, 0.297], ["As", 0.375, 0.875, 0.297], ["As", 0.625, 0.125, 0.297], ["As", 0.875, 0.375, 0.297], ["As", 0.625, 0.625, 0.297], ["As", 0.875, 0.875, 0.297], ["In", 0.0, 0.0, 0.2545], ["In", 0.25, 0.25, 0.2545], ["In", 0.0, 0.5, 0.2545], ["In", 0.25, 0.75, 0.2545], ["In", 0.5, 0.0, 0.2545], ["In", 0.75, 0.25, 0.2545], ["In", 0.5, 0.5, 0.2545], ["In", 0.75, 0.75, 0.2545], ["As", 0.125, 0.375, 0.2121], ["As", 0.375, 0.125, 0.2121], ["As", 0.125, 0.875, 0.2121], ["As", 0.375, 0.625, 0.2121], ["As", 0.625, 0.375, 0.2121], ["As", 0.875, 0.125, 0.2121], ["As", 0.625, 0.875, 0.2121], ["As", 0.875, 0.625, 0.2121], ["In", 0.0, 0.25, 0.1697], ["In", 0.25, 0.0, 0.1697], ["In", 0.0, 0.75, 0.1697], ["In", 0.25, 0.5, 0.1697], ["In", 0.5, 0.25, 0.1697], ["In", 0.75, 0.0, 0.1697], ["In", 0.5, 0.75, 0.1697], ["In", 0.75, 0.5, 0.1697], ["As", 0.125, 0.125, 0.1273], ["As", 0.375, 0.375, 0.1273], ["As", 0.125, 0.625, 0.1273], ["As", 0.375, 0.875, 0.1273], ["As", 0.625, 0.125, 0.1273], ["As", 0.875, 0.375, 0.1273], ["As", 0.625, 0.625, 0.1273], ["As", 0.875, 0.875, 0.1273], ["In", 0.9925, 0.0027, 0.083], ["In", 0.2422, 0.2561, 0.0885], ["In", 0.9947, 0.5043, 0.088], ["In", 0.2499, 0.7571, 0.0847], ["In", 0.494, 0.0055, 0.0831], ["In", 0.7498, 0.2486, 0.0856], ["In", 0.4933, 0.5075, 0.0846], ["In", 0.7488, 0.7531, 0.0871], ["As", 0.1192, 0.3798, 0.047], ["As", 0.3516, 0.132, 0.0454], ["As", 0.1222, 0.8747, 0.0403], ["As", 0.3719, 0.636, 0.0394], ["As", 0.6108, 0.3677, 0.0463], ["As", 0.872, 0.134, 0.0391], ["As", 0.638, 0.8852, 0.0453], ["As", 0.8786, 0.6312, 0.0452], ["In", 0.9912, 0.2807, 0.9998], ["In", 0.2247, 0.0225, 0.9987], ["In", 0.0419, 0.7063, 0.0038], ["In", 0.2435, 0.4936, 0.0038], ["In", 0.4684, 0.2592, 0.0028], ["In", 0.7204, 0.0356, 0.9974], ["In", 0.5237, 0.7547, 0.0038], ["In", 0.75, 0.4928, 0.0138], ["Ta", 0.5561, 0.4852, 0.7045], ["O", 0.7826, 0.1568, 0.6664], ["N", 0.6144, 0.6566, 0.4459], ["Nb", 0.5996, 0.9968, 0.488], ["Ta", 0.9636, 0.3236, 0.6069], ["Ta", 0.587, 0.0536, 0.8584], ["O", 0.8183, 0.4053, 0.6098], ["Nb", 0.4764, 0.2183, 0.7911], ["O", 0.9893, 0.4955, 0.636], ["O", 0.699, 0.9078, 0.4653], ["N", 0.227, 0.9937, 0.5234], ["Ta", 0.0843, 0.5, 0.9182], ["O", 0.6165, 0.9762, 0.5412], ["Nb", 0.1678, 0.1524, 0.5693], ["O", 0.9079, 0.2211, 0.5765], ["O", 0.2604, 0.8697, 0.456], ["O", 0.1304, 0.1308, 0.9639], ["N", 0.9451, 0.272, 0.8812], ["Nb", 0.2852, 0.3503, 0.7199], ["O", 0.8731, 0.9982, 0.7058], ["O", 0.7097, 0.3208, 0.474], ["N", 0.1688, 0.6244, 0.4527], ["O", 0.6289, 0.1084, 0.446], ["Nb", 0.9585, 0.5883, 0.6809], ["Nb", 0.6317, 0.198, 0.6729], ["O", 0.2328, 0.502, 0.719], ["O", 0.5778, 0.0151, 0.9149], ["Nb", 0.9469, 0.1423, 0.5231], ["N", 0.7718, 0.9886, 0.9422], ["O", 0.0076, 0.8108, 0.5194], ["O", 0.328, 0.6329, 0.6543], ["Ta", 0.5562, 0.8395, 0.5581], ["O", 0.57, 0.2045, 0.8772], ["Nb", 0.7352, 0.9332, 0.7067], ["O", 0.9139, 0.4778, 0.9011], ["O", 0.0908, 0.4556, 0.8677], ["N", 0.6337, 0.0472, 0.707], ["O", 0.4846, 0.6258, 0.7078], ["O", 0.3235, 0.5979, 0.5239], ["N", 0.3633, 0.3912, 0.9782], ["O", 0.7579, 0.5824, 0.7839], ["O", 0.686, 0.8154, 0.5881], ["Nb", 0.2186, 0.1132, 0.6664], ["Nb", 0.4528, 0.5203, 0.5426], ["N", 0.035, 0.0427, 0.5615], ["O", 0.0686, 0.0813, 0.6763], ["O", 0.4497, 0.0978, 0.7529], ["O", 0.6304, 0.715, 0.9099], ["O", 0.3328, 0.8461, 0.6461], ["Nb", 0.0995, 0.9171, 0.5407], ["Nb", 0.4026, 0.2394, 0.5174], ["O", 0.3279, 0.1951, 0.474], ["O", 0.7495, 0.0727, 0.8679], ["O", 0.8549, 0.3918, 0.981], ["Ta", 0.2597, 0.5254, 0.4806], ["Nb", 0.6472, 0.5829, 0.9338], ["O", 0.4866, 0.8747, 0.7027], ["N", 0.0505, 0.3519, 0.9412], ["Ta", 0.36, 0.1742, 0.8842], ["O", 0.5925, 0.3179, 0.8012], ["O", 0.6212, 0.4746, 0.6558], ["O", 0.9948, 0.3837, 0.801], ["O", 0.6241, 0.8968, 0.8631], ["O", 0.298, 0.7438, 0.7162], ["O", 0.8982, 0.7421, 0.458], ["Ta", 0.376, 0.4405, 0.9286], ["O", 0.5628, 0.859, 0.9564], ["N", 0.9509, 0.5398, 0.4929], ["Nb", 0.9876, 0.3571, 0.7488], ["N", 0.4122, 0.3175, 0.9003], ["O", 0.1784, 0.0838, 0.4417], ["N", 0.9605, 0.4715, 0.716], ["O", 0.9824, 0.0435, 0.486], ["O", 0.7279, 0.845, 0.6645], ["O", 0.5415, 0.8256, 0.5045], ["O", 0.2417, 0.5126, 0.917], ["O", 0.9605, 0.2665, 0.6561], ["O", 0.6248, 0.2755, 0.6262], ["O", 0.7884, 0.1317, 0.5207], ["Ta", 0.4775, 0.009, 0.9577], ["Nb", 0.7648, 0.6757, 0.7426], ["Nb", 0.6864, 0.2536, 0.5185], ["O", 0.7123, 0.5815, 0.5974], ["Ta", 0.2927, 0.912, 0.6035], ["O", 0.5718, 0.0965, 0.8091], ["O", 0.4827, 0.1352, 0.6689], ["N", 0.1559, 0.4132, 0.4917], ["O", 0.3732, 0.4811, 0.4496], ["Nb", 0.9475, 0.3956, 0.8518], ["O", 0.4219, 0.4157, 0.699], ["O", 0.8096, 0.3562, 0.7612], ["O", 0.7474, 0.2426, 0.9156], ["O", 0.8102, 0.6256, 0.9453], ["O", 0.1702, 0.842, 0.5816], ["O", 0.2036, 0.1862, 0.8903], ["O", 0.508, 0.4707, 0.5894], ["O", 0.0025, 0.4292, 0.566], ["Nb", 0.6474, 0.4202, 0.607], ["Ta", 0.8325, 0.0987, 0.9108], ["N", 0.7505, 0.6989, 0.5142], ["N", 0.5473, 0.7169, 0.6407], ["O", 0.3165, 0.1873, 0.5578], ["O", 0.3858, 0.1174, 0.9337], ["O", 0.427, 0.0436, 0.8654], ["O", 0.9415, 0.2104, 0.732], ["O", 0.426, 0.9015, 0.5771], ["O", 0.095, 0.2233, 0.5302], ["Nb", 0.9062, 0.7236, 0.9245], ["O", 0.9869, 0.0664, 0.9025], ["Nb", 0.694, 0.724, 0.6297], ["O", 0.381, 0.2217, 0.8299], ["O", 0.7197, 0.4379, 0.9216], ["N", 0.8483, 0.6526, 0.6456], ["Nb", 0.2886, 0.0051, 0.4738], ["O", 0.7923, 0.4201, 0.8361], ["O", 0.357, 0.9313, 0.9785], ["O", 0.3069, 0.0264, 0.6959], ["O", 0.9282, 0.285, 0.498], ["O", 0.5976, 0.4733, 0.7542], ["N", 0.5523, 0.0888, 0.9937], ["N", 0.2427, 0.0555, 0.6151], ["O", 0.62, 0.3096, 0.7043], ["O", 0.1158, 0.2521, 0.6042], ["N", 0.5491, 0.1823, 0.5163], ["O", 0.6212, 0.6075, 0.9844], ["Nb", 0.4388, 0.743, 0.6771], ["O", 0.1379, 0.3278, 0.7435], ["Ta", 0.7116, 0.4234, 0.7895], ["Ta", 0.4672, 0.0303, 0.708], ["O", 0.6783, 0.3576, 0.556], ["Ta", 0.6687, 0.8762, 0.9128], ["O", 0.0311, 0.6503, 0.9067], ["O", 0.0869, 0.6718, 0.6784], ["O", 0.1101, 0.5727, 0.9741], ["Ta", 0.927, 0.1428, 0.6872], ["Nb", 0.5915, 0.3286, 0.9102], ["O", 0.6927, 0.6094, 0.7059], ["Nb", 0.0165, 0.4077, 0.5129], ["O", 0.7183, 0.8277, 0.7461], ["O", 0.9203, 0.6501, 0.564], ["O", 0.9136, 0.1972, 0.9505], ["Ta", 0.9045, 0.6892, 0.5081], ["O", 0.5646, 0.524, 0.508], ["O", 0.9023, 0.6876, 0.7227], ["N", 0.2554, 0.255, 0.6804], ["O", 0.9594, 0.799, 0.9637], ["N", 0.3929, 0.3891, 0.5236], ["O", 0.8156, 0.8176, 0.8973], ["O", 0.5212, 0.6857, 0.5526], ["Nb", 0.2318, 0.6333, 0.6929], ["Ta", 0.071, 0.1909, 0.92], ["N", 0.4489, 0.9955, 0.4694], ["Nb", 0.8751, 0.5624, 0.6025], ["O", 0.3762, 0.2967, 0.7586], ["Ta", 0.8643, 0.3494, 0.9289], ["Nb", 0.6101, 0.676, 0.4978], ["N", 0.5228, 0.4963, 0.9189], ["O", 0.5709, 0.2877, 0.9562]]}, "structure_after_r2scan": {"lattice_angstrom": [[12.219, 0.0, 0.0], [0.0, 12.219, 0.0], [0.0, 0.0, 36.002]], "sites_fractional": [["In", 0.0306, 0.0171, 0.4284], ["In", 0.23, 0.2588, 0.4366], ["In", 0.0224, 0.5482, 0.4327], ["In", 0.2279, 0.7493, 0.4269], ["In", 0.5028, 0.0134, 0.4088], ["In", 0.719, 0.2176, 0.4222], ["In", 0.5184, 0.532, 0.416], ["In", 0.7621, 0.7501, 0.4269], ["As", 0.1203, 0.3847, 0.3882], ["As", 0.362, 0.1466, 0.3807], ["As", 0.1189, 0.8759, 0.3816], ["As", 0.3732, 0.6477, 0.3798], ["As", 0.6232, 0.3719, 0.3816], ["As", 0.8835, 0.1261, 0.3863], ["As", 0.6353, 0.8717, 0.3785], ["As", 0.8795, 0.6219, 0.3813], ["In", 0.0052, 0.2571, 0.3416], ["In", 0.2525, 0.0031, 0.34], ["In", 0.9969, 0.7473, 0.3386], ["In", 0.2517, 0.5016, 0.3422], ["In", 0.4992, 0.2515, 0.338], ["In", 0.7569, 0.0038, 0.3398], ["In", 0.5057, 0.7566, 0.3372], ["In", 0.7523, 0.4978, 0.3398], ["As", 0.125, 0.125, 0.297], ["As", 0.375, 0.375, 0.297], ["As", 0.125, 0.625, 0.297], ["As", 0.375, 0.875, 0.297], ["As", 0.625, 0.125, 0.297], ["As", 0.875, 0.375, 0.297], ["As", 0.625, 0.625, 0.297], ["As", 0.875, 0.875, 0.297], ["In", 0.0, 0.0, 0.2545], ["In", 0.25, 0.25, 0.2545], ["In", 0.0, 0.5, 0.2545], ["In", 0.25, 0.75, 0.2545], ["In", 0.5, 0.0, 0.2545], ["In", 0.75, 0.25, 0.2545], ["In", 0.5, 0.5, 0.2545], ["In", 0.75, 0.75, 0.2545], ["As", 0.125, 0.375, 0.2121], ["As", 0.375, 0.125, 0.2121], ["As", 0.125, 0.875, 0.2121], ["As", 0.375, 0.625, 0.2121], ["As", 0.625, 0.375, 0.2121], ["As", 0.875, 0.125, 0.2121], ["As", 0.625, 0.875, 0.2121], ["As", 0.875, 0.625, 0.2121], ["In", 0.0, 0.25, 0.1697], ["In", 0.25, 0.0, 0.1697], ["In", 0.0, 0.75, 0.1697], ["In", 0.25, 0.5, 0.1697], ["In", 0.5, 0.25, 0.1697], ["In", 0.75, 0.0, 0.1697], ["In", 0.5, 0.75, 0.1697], ["In", 0.75, 0.5, 0.1697], ["As", 0.125, 0.125, 0.1273], ["As", 0.375, 0.375, 0.1273], ["As", 0.125, 0.625, 0.1273], ["As", 0.375, 0.875, 0.1273], ["As", 0.625, 0.125, 0.1273], ["As", 0.875, 0.375, 0.1273], ["As", 0.625, 0.625, 0.1273], ["As", 0.875, 0.875, 0.1273], ["In", 0.9951, 0.999, 0.0825], ["In", 0.245, 0.2528, 0.0875], ["In", 0.9986, 0.4994, 0.087], ["In", 0.2532, 0.7528, 0.0839], ["In", 0.4982, 0.0004, 0.0826], ["In", 0.752, 0.2463, 0.0845], ["In", 0.498, 0.502, 0.0837], ["In", 0.7542, 0.7477, 0.0864], ["As", 0.1193, 0.3716, 0.0451], ["As", 0.3543, 0.125, 0.0451], ["As", 0.1218, 0.8662, 0.0393], ["As", 0.3729, 0.6269, 0.0381], ["As", 0.6144, 0.3631, 0.0436], ["As", 0.8749, 0.1282, 0.0382], ["As", 0.6401, 0.8769, 0.0445], ["As", 0.8832, 0.6247, 0.0433], ["In", 0.9998, 0.2657, 0.9963], ["In", 0.2284, 0.0129, 0.9985], ["In", 0.0506, 0.691, 0.0018], ["In", 0.2474, 0.4802, 0.0015], ["In", 0.4726, 0.2471, 0.001], ["In", 0.7246, 0.0254, 0.9963], ["In", 0.5287, 0.7411, 0.0035], ["In", 0.7586, 0.4849, 0.0106], ["Ta", 0.5605, 0.4514, 0.7003], ["O", 0.7893, 0.1138, 0.6629], ["N", 0.6305, 0.6399, 0.4422], ["Nb", 0.6043, 0.968, 0.4846], ["Ta", 0.9863, 0.289, 0.6059], ["Ta", 0.5887, 0.0313, 0.8574], ["O", 0.8264, 0.3679, 0.6055], ["Nb", 0.4798, 0.1844, 0.7877], ["O", 0.9993, 0.4497, 0.6317], ["O", 0.7128, 0.8926, 0.4622], ["N", 0.2668, 0.0253, 0.5251], ["Ta", 0.0865, 0.4823, 0.9143], ["O", 0.6427, 0.9446, 0.5366], ["Nb", 0.1961, 0.1256, 0.566], ["O", 0.924, 0.1878, 0.5734], ["O", 0.2011, 0.8782, 0.4741], ["O", 0.1315, 0.1222, 0.964], ["N", 0.9493, 0.2477, 0.8792], ["Nb", 0.2919, 0.3118, 0.7158], ["O", 0.882, 0.96, 0.704], ["O", 0.7183, 0.2913, 0.4737], ["N", 0.1794, 0.6092, 0.4547], ["O", 0.626, 0.0861, 0.4433], ["Nb", 0.9681, 0.5469, 0.6776], ["Nb", 0.6388, 0.1572, 0.6693], ["O", 0.2403, 0.4621, 0.7137], ["O", 0.5809, 0.9983, 0.9144], ["Nb", 0.9668, 0.1175, 0.5244], ["N", 0.7752, 0.974, 0.9413], ["O", 0.0147, 0.7867, 0.5208], ["O", 0.3347, 0.5913, 0.6468], ["Ta", 0.5783, 0.8142, 0.5552], ["O", 0.571, 0.1829, 0.875], ["Nb", 0.7448, 0.8941, 0.7037], ["O", 0.9139, 0.4554, 0.8969], ["O", 0.0922, 0.4322, 0.8646], ["N", 0.6389, 0.0059, 0.7038], ["O", 0.4874, 0.5895, 0.7001], ["O", 0.3373, 0.5576, 0.524], ["N", 0.3654, 0.3778, 0.9747], ["O", 0.7648, 0.544, 0.7795], ["O", 0.7048, 0.7818, 0.5854], ["Nb", 0.2255, 0.073, 0.6623], ["Nb", 0.4769, 0.494, 0.54], ["N", 0.0618, 0.0137, 0.556], ["O", 0.0742, 0.0439, 0.6709], ["O", 0.4549, 0.0632, 0.7491], ["O", 0.6325, 0.6987, 0.9097], ["O", 0.3383, 0.8028, 0.6346], ["Nb", 0.115, 0.9006, 0.5235], ["Nb", 0.4196, 0.2083, 0.5197], ["O", 0.3453, 0.1814, 0.474], ["O", 0.753, 0.0479, 0.8671], ["O", 0.8572, 0.3756, 0.9785], ["Ta", 0.2717, 0.5037, 0.4789], ["Nb", 0.6482, 0.5655, 0.9324], ["O", 0.4881, 0.8373, 0.6952], ["N", 0.0516, 0.3363, 0.9384], ["Ta", 0.3653, 0.1542, 0.8821], ["O", 0.5966, 0.2824, 0.7967], ["O", 0.6349, 0.4367, 0.6533], ["O", 0.0011, 0.3476, 0.7982], ["O", 0.6226, 0.8748, 0.863], ["O", 0.3031, 0.7065, 0.7086], ["O", 0.92, 0.7151, 0.4563], ["Ta", 0.3767, 0.424, 0.9249], ["O", 0.5655, 0.844, 0.9562], ["N", 0.97, 0.5082, 0.49], ["Nb", 0.9962, 0.3166, 0.7461], ["N", 0.4175, 0.3004, 0.8972], ["O", 0.1825, 0.0901, 0.4424], ["N", 0.9717, 0.4288, 0.7123], ["O", 0.0103, 0.009, 0.4869], ["O", 0.7408, 0.8054, 0.6618], ["O", 0.5541, 0.8032, 0.5009], ["O", 0.2429, 0.4961, 0.9126], ["O", 0.962, 0.2289, 0.6531], ["O", 0.6316, 0.2375, 0.6229], ["O", 0.8101, 0.1053, 0.5172], ["Ta", 0.4805, 0.9945, 0.957], ["Nb", 0.7743, 0.6398, 0.739], ["Nb", 0.6973, 0.2161, 0.5166], ["O", 0.7252, 0.5463, 0.5926], ["Ta", 0.3102, 0.8849, 0.5938], ["O", 0.5721, 0.0632, 0.8074], ["O", 0.4884, 0.0971, 0.6655], ["N", 0.176, 0.3777, 0.4831], ["O", 0.3836, 0.4674, 0.4473], ["Nb", 0.9513, 0.368, 0.8482], ["O", 0.4297, 0.3759, 0.6946], ["O", 0.8162, 0.3188, 0.7578], ["O", 0.7501, 0.2254, 0.9126], ["O", 0.8131, 0.6025, 0.9456], ["O", 0.2065, 0.8262, 0.561], ["O", 0.2083, 0.1651, 0.8889], ["O", 0.5266, 0.4413, 0.5863], ["O", 0.0093, 0.3965, 0.5613], ["Nb", 0.6631, 0.3802, 0.605], ["Ta", 0.8368, 0.0816, 0.9091], ["N", 0.7671, 0.6796, 0.5104], ["N", 0.559, 0.6825, 0.635], ["O", 0.3332, 0.1982, 0.5642], ["O", 0.3905, 0.1034, 0.9322], ["O", 0.4292, 0.0204, 0.8651], ["O", 0.9506, 0.1708, 0.7288], ["O", 0.4548, 0.8867, 0.5745], ["O", 0.1092, 0.2055, 0.53], ["Nb", 0.9065, 0.7026, 0.9237], ["O", 0.9925, 0.0464, 0.9022], ["Nb", 0.7078, 0.686, 0.626], ["O", 0.3858, 0.1927, 0.8272], ["O", 0.7196, 0.4206, 0.9189], ["N", 0.861, 0.6109, 0.6417], ["Nb", 0.2962, 0.0115, 0.4747], ["O", 0.7955, 0.3858, 0.8325], ["O", 0.3578, 0.9203, 0.9778], ["O", 0.3121, 0.9844, 0.6915], ["O", 0.9499, 0.255, 0.4923], ["O", 0.6034, 0.4375, 0.7494], ["N", 0.5555, 0.0752, 0.9926], ["N", 0.2535, 0.0235, 0.6103], ["O", 0.6297, 0.2675, 0.7006], ["O", 0.1271, 0.2237, 0.6034], ["N", 0.5623, 0.1362, 0.5149], ["O", 0.6208, 0.5941, 0.9827], ["Nb", 0.4426, 0.7086, 0.6687], ["O", 0.1462, 0.2893, 0.74], ["Ta", 0.7178, 0.3868, 0.7854], ["Ta", 0.4731, 0.9933, 0.7043], ["O", 0.6847, 0.3191, 0.5535], ["Ta", 0.6711, 0.8598, 0.9125], ["O", 0.0286, 0.6298, 0.9036], ["O", 0.0967, 0.6273, 0.6718], ["O", 0.1152, 0.5579, 0.9708], ["Ta", 0.9339, 0.1025, 0.6842], ["Nb", 0.5935, 0.3099, 0.9078], ["O", 0.6983, 0.5782, 0.7026], ["Nb", 0.0337, 0.3738, 0.5092], ["O", 0.7296, 0.7915, 0.7434], ["O", 0.9318, 0.6136, 0.5605], ["O", 0.9158, 0.1816, 0.9484], ["Ta", 0.9215, 0.6622, 0.5059], ["O", 0.5859, 0.5019, 0.5039], ["O", 0.9117, 0.6458, 0.7183], ["N", 0.2613, 0.2147, 0.6766], ["O", 0.9643, 0.7789, 0.9618], ["N", 0.4357, 0.3555, 0.5192], ["O", 0.8174, 0.8001, 0.8978], ["O", 0.535, 0.6606, 0.5477], ["Nb", 0.2421, 0.5917, 0.6863], ["Ta", 0.0744, 0.1723, 0.9178], ["N", 0.4443, 0.9633, 0.4644], ["Nb", 0.8859, 0.5226, 0.598], ["O", 0.3802, 0.2613, 0.7554], ["Ta", 0.8647, 0.3333, 0.9268], ["Nb", 0.6272, 0.6529, 0.4943], ["N", 0.5242, 0.4799, 0.9171], ["O", 0.5735, 0.2701, 0.9537]]}, "definitions": "The barrier for holes is the channel's valence edge less the insulator's, and that for electrons is the insulator's conduction edge less the channel's. By our own rule, the glass's valence edge passes over one filled level for every 20 anions, which in oxides usually puts it 0.2 to 0.7 eV under the highest, and with nitrogen can put it further. Its conduction edge passes over up to as many empty levels that are spread over fewer than ten atoms.", "run_times": ["r²SCAN and HSE06 on the channel's crystal in our DFT code (8 atoms): 52 s on 16 vCPUs (AMD EPYC).", "melt, quench and vibrations of the glass with PET-MAD, 6 runs (98 atoms): 921 to 2,043 s each on 4 vCPUs (AMD EPYC, Intel Xeon).", "r²SCAN relaxation of the glass in our DFT code, 6 runs (98 atoms): 343 to 698 s each on 16 vCPUs (AMD EPYC, Intel Xeon).", "levels of the glass in our DFT code, once with HSE06 and twice with dielectric-dependent PBE0, 6 runs (98 atoms): 243 to 594 s each on 16 vCPUs (AMD EPYC, Intel Xeon).", "melt and quench of the insulator on the channel with PET-MAD, 10 runs (246 atoms): 672 to 1,440 s each on 16 vCPUs (AMD EPYC, Intel Xeon).", "r²SCAN relaxation of the stack in our DFT code, 10 runs (246 atoms): 361 to 1,304 s each on 16 vCPUs (AMD EPYC, Intel Xeon)."]}